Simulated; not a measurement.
{"formula": "C", "space_group": "Fd-3m", "property": "point defect", "of": {"defect": "interstitial N"}, "method": {"name": "HSE06 supercell at one k-point, with the atoms relaxed from where r²SCAN left them after a search in PBEsol, and corrected for its size, with r²SCAN's changes of energy in a larger supercell of 280 atoms", "program": "VASP 6.6.1, with our DFT code for the band gap and the permittivities, and pydefect 0.10.1 for the correction", "known_error": "This sort of defect wasn't checked systematically, but donors' levels deeper than 0.1 eV were 0.3 eV from measured ones on average, and anion vacancies' 0.5 eV; those tests had no larger supercell and no relaxation in the hybrid. This method failed a later check on impurities of many sorts, though it would have passed without the cases in Ge. It missed 11 of 52 measured levels, and we allowed at most a fifth. With each missed one put at a band edge, it was off by 17% of the gap on average, and a guess of mid-gap by 24%. That leaves out 54 more, which it hadn't settled or hadn't been run for. Of the 33 in hosts other than Ge it missed 2, and was off by 9%, against that guess's 24%."}, "notes": ["Each charge's spin was chosen at a k-point that splits degenerate levels, and in PBEsol unless another came close there, so a higher one may be the true one. Only its likeliest places were calculated, so a lower one may have been missed. Only the nearest neighbours are listed, so longer bonds may be left out.", "The remaining notes are on the crystal's structure and ground state.", "A real form can lie above another if it is made at high pressure or temperature. DFT can also misrank two forms, as r²SCAN puts rutile above anatase, and hcp Co above bcc.", "The gap in r²SCAN is typically 20 to 30% too narrow, by our tests."], "caution": "Some of these results are doubtful; see the notes after them.", "structure": {"origin_choice": 2, "cell": {"a": 3.56}, "sites": [["C", "8a", 0.125, 0.125, 0.125]], "relaxed_in": "r²SCAN", "starting_structure": "a measured one from the Crystallography Open Database"}, "values": {"host_band_gap_eV": 5.3, "stable_charges": [1, 0, -1], "transition_levels": [{"charges": "+1/0", "above_valence_band_eV": 0.72, "below_conduction_band_eV": 4.58}, {"charges": "0/-1", "above_valence_band_eV": 4.0, "below_conduction_band_eV": 1.3}], "capture_of_a_carrier": {"charge_before": -1, "captures": "hole", "zero_phonon_line_eV": 4.0, "relaxation_energy_eV": 0.07, "mean_phonon_energy_meV": null, "huang_rhys_factor": null, "classical_barrier_to_nonradiative_capture_eV": null, "emission_peak_if_radiative_eV": 3.94, "emission_width_at_300_K_eV": 0.14}}, "ground_state": {"method": "r²SCAN", "program": "our DFT code", "energy_above_hull_meV_per_atom": 113, "magnetic_order": "none"}, "notes_on_the_results": {"notes": ["Charges from +1 to −3 were calculated, in a supercell of 128 atoms whose images lie 10.1 Å apart. There, at one mean-value k-point, away from Γ, VASP relaxed 13 defect structures with PBEsol, and then, with r²SCAN, the best at each charge that the defect held. A relaxation stops, often at its first step in the second functional, once it is predicted to gain under 4 meV more in the first or 8 meV in the second, and that gain is counted. One that runs out of steps may have up to 50 meV left. The size correction (after Kumagai and Oba) uses a static permittivity of 5.8.", "VASP then relaxed the perfect cell and four of the defect's structures in HSE06, on the same lattice. The perfect cell's atoms hardly moved. The valence-band top is the perfect cell's highest level, moved by r²SCAN's step from its k-point to the true top, and the gap of 5.3 eV is HSE06's by our DFT code.", "With r²SCAN, VASP also relaxed the states that are stable or nearly so in a larger supercell, of 280 atoms whose images lie 12.8 Å apart, and corrected them likewise. That changed their energies by −0.14 eV at +1, −0.27 eV at 0 and −0.42 eV at −1. HSE06 wasn't run in that cell, and its energies at those charges are given the same changes. A still larger cell might move a level by up to as much again, either way.", "As the Fermi level rises through the gap, the defect's charge goes from +1 to 0, then −1. (+1/0) lies 0.72 eV above the valence-band top and 4.58 eV below the conduction-band bottom. (0/−1) lies 4.00 eV above the valence-band top and 1.30 eV below the conduction-band bottom.", "Counting from the valence-band top, the study from r²SCAN's energies, in the same gap, has (+1/0) at 0.75 eV; (0/−1) at 4.06 eV.", "At a charge of −1, it has 3 C at 1.27 to 1.37 Å. At a charge of 0, with one unpaired electron and 64% of the atoms' spin on one C, it has 3 C at 1.27 to 1.38 Å. At a charge of +1, it has 3 C at 1.26 to 1.39 Å.", "The defect's own relaxation in HSE06 gained 0.01 eV at +1, 0.00 eV at 0, 0.01 eV at −1 and 0.04 eV at −3.", "At a charge of −1 the defect can capture a hole from the valence-band top, which frees 4.00 eV. The atoms then move, by 0.3 amu^½ Å in mass-weighted distance, and give 0.07 eV to phonons, so the emission peaks at 3.94 eV. They relax too little within the cell for the phonons' energy to be told from noise, but by a classical estimate the band is 0.14 eV wide at half its height at 300 K. As it came, that energy is 121 meV, for a Huang–Rhys factor of 0.5, which is only for information. The two states' parabolas cross 59.3 eV up, which is the classical barrier to capture without light. Any error in HSE06's gap passes into these energies. With so little relaxation the barrier can't be told from noise either. In our one test, HSE06 put the emission of C in GaN 0.6 eV too low.", "HSE06 often makes so wide a gap too narrow, by a few tenths of an eV or, in the widest, by over 2 eV, so levels may lie further from one edge or both than is given, and one just inside the true gap may be missed.", "The functionals r²SCAN, HSE06 and DD-RSH-CAM agree that this defect can turn positive (a donor level) or negative (an acceptor level), and that it is stable at a charge of +1, 0 and −1. A level counts here however deep it is, and needn't dope the crystal. Of the levels that can be compared, (+1/0) differs most: r²SCAN, HSE06 and DD-RSH-CAM put it 14%, 14% and 16% of the way up their gaps, and differ by 2% of the gap. These results aren't independent: each hybrid starts from r²SCAN's structures and spins and tries no other charge, and r²SCAN takes HSE06's band edges.", "Across a series of dopants between the atoms in this crystal, r²SCAN, HSE06 and DD-RSH-CAM mostly agree on the trend of the levels that all three give as values. Among 16 dopants, 144 pairs of those levels have the same charges and lie at least 5% of the gap apart in some functional, and all three put 138 of these pairs in the same order. That leaves out any level that one of them doesn't settle, on which they may agree less. On whether a dopant can turn positive, negative, both or neither anywhere in the gap, they agree for 16 of the 16 whose stable charges all three give.", "The remaining notes are on the crystal's structure and ground state.", "Another structure of this formula, a measured one (COD 1200018) in space group R-3m, whose strongest bonds, judged by their lengths, form layers, lies 113 meV per atom below the crystal."]}, "run_times": {"this_property": ["Our DFT code, r²SCAN single point (2 atoms, 9×9×9 k-mesh): 3 s on 4 vCPUs (AMD EPYC).", "Our DFT code, HSE06 single point with band energies (2 atoms, 432 k-points, bands at 2 k-points): 3 s on 16 vCPUs (Intel Xeon).", "Our DFT code, r²SCAN single point with band energies (2 atoms, 12×12×12 k-mesh, bands at 4 k-points): 2 s on 4 vCPUs (AMD EPYC).", "Our DFT code, r²SCAN DFPT Γ-point phonons, permittivity and Born charges with their ground state (2 atoms, 9×9×9 k-mesh, further k-points of its own for the field's response): 4 s on 4 vCPUs (AMD EPYC).", "pydefect, finite-size charge corrections, 20 runs: 2 to 4 s each on 4 vCPUs, summing to 46 s.", "Its runs, timed or not, include those on the perfect crystal, and the semilocal search for the defect's structures."]}}